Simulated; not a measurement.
{"formula": "Sc4CoPt3", "space_group": "I4/mmm", "property": "Bader charges", "method": {"name": "r²SCAN, with Bader's analysis of the density", "program": "our DFT code", "known_error": "In our tests on over 100 crystals, our DFT code's and VASP's mean charges of an element differed by 0.01 e in the median, and by about 0.3 e at most, in perchlorates, where our DFT code's match a calculation with all the electrons."}, "notes": ["Sites are numbered by element in the order of the structure's list, and are given only where an element's atoms differ by 0.05 e or more.", "A Bader charge is not an oxidation state: in a salt it's usually smaller, and in an alloy it also counts how the atoms share the space.", "Our own script averages the atoms' charges, and gives any maximum of the density on a bond between two like atoms of a non-metal or metalloid to those atoms.", "Electrons between the atoms, as in an electride, count as an atom's unless the density has a maximum there.", "The values leave out spin–orbit coupling.", "The remaining notes are on the crystal's structure and ground state.", "r²SCAN puts the magnetic metals Cr, Fe and Co too low in energy beside many of their compounds, so one that has been made can seem unstable, most of all where that element is among its competing phases.", "r²SCAN can give a metal moments that are too large, or that the real one lacks, and can choose the wrong order."], "values": {"mean_charges_e": {"Sc": 1.63, "Co": -0.78, "Pt": -1.91}, "charges_of_unlike_sites_e": {"Pt1": -2.22, "Pt2": -1.76}, "mean_basin_volumes_Å3": {"Sc": 10.2, "Co": 18.3, "Pt": 26.5}}, "structure": {"cell": {"a": 4.614, "c": 13.042}, "sites": [["Sc", "8g", 0, 0.5, 0.1235], ["Co", "2a", 0, 0, 0], ["Pt", "2b", 0, 0, 0.5], ["Pt", "4e", 0, 0, 0.2385]], "relaxed_in": "r²SCAN", "starting_structure": "a guess, made by putting other elements into another crystal's structure, and relaxing or resizing it with learned potentials"}, "ground_state": {"method": "r²SCAN", "program": "our DFT code", "energy_above_hull_meV_per_atom": 4, "magnetic_order": "ferromagnetic"}, "run_times": {"this_property": ["Our DFT code, r²SCAN single point with Bader charges (8 atoms, 1,024 k-points, spin-polarised): 27 s on 16 vCPUs (AMD EPYC)."]}}